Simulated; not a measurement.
{"formula": "TiMnIrGe", "space_group": "F-43m", "property": "relaxed structure and formation energy", "method": {"name": "r²SCAN", "program": "dft", "known_error": "On alloys and other crystals with few anions or none in our tests, it missed measured formation enthalpies by 0.05 eV per atom and volumes by 1.5% on average. Its competing phases and elements may have used one too. Put on one zero, their energies agreed within 0.13 meV per atom in nine of ten, but about one magnetic run in fifty ended in another state."}, "notes": ["A learned potential took the relaxation's first steps, and DFT finished it. No distortion of lower symmetry was looked for, except any that an order of spins or orbitals brings, so the crystal may be unstable against one.", "The values with spin–orbit coupling rest on a further run, with no atom moved. All the others leave it out.", "The hull is built from a list of measured and predicted phases of these elements, in the same method. Most of those were relaxed by a learned potential and then loosely by DFT, which in a few left the potential's cell as it was.", "In our tests the cohesive energies of 22 transition metals missed by 0.4 eV per atom on average, and a compound carries its elements' errors in proportion.", "Our list of phases has no other structure of this formula, so none was compared.", "In an intermetallic compound, boride, carbide or silicide of a transition metal, the gap in r²SCAN can be too wide as well as too narrow."], "caution": "Some of these results are doubtful; see the notes after them.", "values": {"formation_energy_eV_per_atom": -0.503, "energy_above_hull_meV_per_atom": 134, "cohesive_energy_eV_per_atom": 5.23, "band_gap_eV": 0.47, "gap_is_direct": false, "least_direct_gap_eV": 0.84, "density_g_per_cm3": 11.48, "volume_Å3_per_atom": 13.29, "magnetic_order": "none", "formation_energy_with_spin_orbit_eV_per_atom": -0.495, "band_gap_with_spin_orbit_eV": 0.48, "least_direct_gap_with_spin_orbit_eV": 0.87, "dimensions_of_bonding": 3, "is_polar": false, "nearest_neighbours_Å": {"Mn–Ge": 2.58, "Ti–Ir": 2.58, "Ti–Mn": 2.58}, "neighbours": {"Ti": "4 Mn at 2.58 Å, 4 Ir at 2.58 Å and 6 Ge at 2.98 Å", "Mn": "4 Ti at 2.58 Å, 4 Ge at 2.58 Å and 6 Ir at 2.98 Å", "Ir": "4 Ti at 2.58 Å, 4 Ge at 2.58 Å and 6 Mn at 2.98 Å", "Ge": "4 Mn at 2.58 Å, 4 Ir at 2.58 Å and 6 Ti at 2.98 Å"}, "lowest_mixture_of_other_formulas": [{"formula": "TiMnGe", "space_group": "P-62m", "share_of_atoms": 0.375, "formation_energy_eV_per_atom": -0.582, "structure_is_from": "the Materials Project"}, {"formula": "TiMnIr2", "space_group": "Fm-3m", "share_of_atoms": 0.25, "formation_energy_eV_per_atom": -0.777, "structure_is_from": "the Materials Project"}, {"formula": "MnIrGe", "space_group": "Ima2", "share_of_atoms": 0.188, "formation_energy_eV_per_atom": -0.421, "structure_is_by_analogy": true}, {"formula": "TiIrGe", "space_group": "Pnma", "share_of_atoms": 0.188, "formation_energy_eV_per_atom": -0.776, "structure_is_from": "the Materials Project"}], "energy_above_that_mixture_meV_per_atom": 134}, "structure": {"cell": {"a": 5.969}, "sites": [["Ti", "4a", 0, 0, 0], ["Mn", "4c", 0.25, 0.25, 0.25], ["Ir", "4d", 0.75, 0.75, 0.75], ["Ge", "4b", 0.5, 0.5, 0.5]], "relaxed_in": "r²SCAN", "before_relaxation": {"source": "a calculated one from the Open Quantum Materials Database", "space_group": "F-43m", "cell": {"a": 6.006}, "sites": [["Ti", "4a", 0, 0, 0], ["Mn", "4c", 0.25, 0.25, 0.25], ["Ir", "4d", 0.75, 0.75, 0.75], ["Ge", "4b", 0.5, 0.5, 0.5]]}}, "notes_on_the_results": {"notes": ["With a gap as narrow as this crystal's, r²SCAN can put the wrong valley lowest, as it does in Ge.", "The formation energy is relative to ω-Ti (lower in r²SCAN than its usual form), antiferromagnetic δ-Mn (lower in r²SCAN than its usual form), fcc Ir and diamond Ge.", "No moments survive from a start with parallel spins.", "The band gap is indirect, from Γ to X. The least direct gap lies at Γ."]}, "run_times": {"relaxation_and_ground_state": ["The learned potential PET-OMat, first guess at the structure, which DFT may not use (4 atoms): 7 s on 4 vCPUs (Intel Xeon).", "r²SCAN single point, 4 runs (4 atoms): from 7 s (6×6×6 k-mesh, spin-polarised) to 8 s (9×9×9 k-mesh) on 4 vCPUs (AMD EPYC), summing to 30 s.", "r²SCAN relaxation (4 atoms, 7×7×7 k-mesh, 5 steps): 9 s on 4 vCPUs (AMD EPYC).", "r²SCAN single point with band energies, 3 runs (4 atoms, 432 k-points): from 5 s (bands at 11 k-points) to 10 s (bands at 97 k-points) on 4 vCPUs (AMD EPYC), summing to 20 s.", "r²SCAN+SOC single point with band energies (4 atoms, 6×6×6 k-mesh, bands at 8 k-points): 11 s on 4 vCPUs (AMD EPYC).", "Together these used 5.1 vCPU-minutes."]}}